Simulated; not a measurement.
{"formula": "Re2SCl8", "space_group": "C2/m", "property": "relaxed structure and formation energy", "method": {"name": "r²SCAN+rVV10", "program": "dft", "known_error": "On crystals of molecules or chains in our tests, it missed measured formation enthalpies by 0.07 eV per atom and volumes by 3% on average. Its competing phases and elements may have used any of our builds. Put on one zero, their energies agreed within 0.13 meV per atom in nine of ten, but about one magnetic run in fifty ended in another state."}, "notes": ["The values with spin–orbit coupling rest on a further run, with no atom moved. All the others leave it out.", "The hull is built from a list of measured and predicted phases of these elements, in the same method. Most of those were relaxed by a learned potential and then loosely by DFT, which in a few left the potential's cell as it was.", "In our tests the cohesive energies of 22 transition metals missed by 0.4 eV per atom on average, and a compound carries its elements' errors in proportion.", "A label such as Cl1 counts that element's sites, in the structure's order.", "The formation energy is relative to hcp Re, orthorhombic S₈ and Cl₂ molecules.", "Our list of phases has no other structure of this formula, so none was compared."], "caution": "Some of these results are doubtful; see the notes after them.", "values": {"formation_energy_eV_per_atom": -0.743, "energy_above_hull_meV_per_atom": 82, "cohesive_energy_eV_per_atom": 3.43, "band_gap_eV": 0.08, "gap_is_direct": false, "least_direct_gap_eV": 0.32, "density_g_per_cm3": 3.87, "volume_Å3_per_atom": 26.84, "magnetic_order": "none", "formation_energy_with_spin_orbit_eV_per_atom": -0.739, "band_gap_with_spin_orbit_eV": 0.09, "least_direct_gap_with_spin_orbit_eV": 0.41, "dimensions_of_bonding": 1, "is_polar": false, "nearest_neighbours_Å": {"Re–S": 2.09, "Re–Cl": 2.25}, "neighbours": {"Re": "1 S at 2.09 Å and 5 Cl at 2.25 to 2.54 Å [ReSCl₅ octahedron, uneven bonds, angles 80 to 100°]", "S": "2 Re at 2.09 Å (180° apart)", "Cl1": "2 Re at 2.45 and 2.54 Å (100° apart)", "Cl2": "1 Re at 2.25 Å", "Cl3": "1 Re at 2.29 Å"}, "shortest_distances_of_other_pairs_Å": {"Re–Re": 3.83}, "lowest_mixture_of_other_formulas": [{"formula": "ReCl4", "space_group": "P2/c", "share_of_atoms": 0.39, "formation_energy_eV_per_atom": -0.897, "structure_is_from": "the Materials Project"}, {"formula": "ReCl5", "space_group": "P2_1/c", "share_of_atoms": 0.39, "formation_energy_eV_per_atom": -0.857, "structure_is_from": "the Materials Project"}, {"formula": "Re3S7Cl7", "space_group": "P31c", "share_of_atoms": 0.221, "formation_energy_eV_per_atom": -0.643, "structure_is_from": "OQMD"}], "energy_above_that_mixture_meV_per_atom": 82}, "structure": {"cell": {"a": 7.592, "b": 10.521, "c": 7.393, "beta": 90.49}, "sites": [["Re", "4i", 0.1016, 0, 0.2641], ["S", "2a", 0, 0, 0], ["Cl", "4i", 0.1895, 0, 0.5958], ["Cl", "4i", 0.3916, 0, 0.2039], ["Cl", "8j", 0.0934, 0.2164, 0.2998]], "relaxed_in": "r²SCAN+rVV10", "before_relaxation": {"source": "a calculated one from the Alexandria database", "space_group": "C2/m", "cell": {"a": 8.267, "b": 11.216, "c": 7.476, "beta": 90.79}, "sites": [["Re", "4i", 0.0944, 0, 0.2654], ["S", "2a", 0, 0, 0], ["Cl", "4i", 0.1757, 0, 0.5963], ["Cl", "4i", 0.3635, 0, 0.2046], ["Cl", "8j", 0.0865, 0.2037, 0.3017]]}}, "notes_on_the_results": {"notes": ["DFT reaches this structure both by itself and after a learned potential has taken the relaxation's first steps. No distortion of lower symmetry was looked for, except any that an order of spins or orbitals brings, so the crystal may be unstable against one.", "With a gap as narrow as this crystal's, r²SCAN+rVV10 can put the wrong valley lowest, as it does in Ge.", "Through its 1 S and 5 Cl, Re shares an edge with 1 Re, and a corner with 1 Re (Re–S–Re 180°).", "The strongest bonds, judged by their lengths, form chains, and the shortest contact between those is Cl–Cl at 3.43 Å.", "No lower state came from starting with parallel or opposed spins. The first, coarse run had moments, which died in the relaxation.", "The band gap is indirect, from the zone-boundary point k = (0, 1, 0) to Γ. The least direct gap lies at a point near k = (0.2, 0, 0.37). Here k is in the reciprocal axes of the conventional cell.", "In r²SCAN+rVV10, a gap as narrow as this crystal's is often half the real one, or less."]}, "run_times": {"relaxation_and_ground_state": ["The learned potential PET-MAD, first guess at the structure, which DFT may not use (11 atoms): 10 s on 4 vCPUs (AMD EPYC).", "r²SCAN+rVV10 single point, 2 runs (11 atoms, spin-polarised): 17 s (36 k-points) and 18 s (30 k-points) on 4 vCPUs (Intel Xeon).", "r²SCAN+rVV10 single point, 13 runs: from 5 s (11 atoms, 5×5×5 k-mesh, light settings) to 44 s (22 atoms, 72 k-points, spin-polarised, light settings) on 16 vCPUs (Intel Xeon), summing to 3.7 min.", "r²SCAN+rVV10 relaxation, 6 runs (11 atoms): from 10 s (36 k-points, 5 steps) to 49 s (128 k-points, spin-polarised, 8 steps) on 16 vCPUs (Intel Xeon), summing to 2.4 min.", "r²SCAN+rVV10 single point with band energies, 2 runs (11 atoms, 144 k-points): 7 s (bands at 20 k-points) and 18 s (bands at 244 k-points) on 16 vCPUs (Intel Xeon).", "r²SCAN+rVV10+SOC single point with band energies (11 atoms, 5×5×5 k-mesh, bands at 13 k-points): 9 s on 16 vCPUs (AMD EPYC).", "Together these used 1.8 vCPU-hours."]}}